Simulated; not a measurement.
{"material": "amorphous Ta₅₄Si₃₄Ti₁₂ oxide", "family": "optical oxide films and glasses", "design": {"base": "Ta", "second": "Si", "second_percent": 34, "third": "Ti", "third_percent": 12, "fourth": null, "fourth_percent": 0}, "nominal_atomic_percent": {"O": 69.42, "Si": 10.4, "Ta": 16.51, "Ti": 3.67}, "method": "One cell of this glass, which learned potentials quenched from the melt and DFT then relaxed. One cell's values scatter about the glass's. Springs kept the hot anions from pairing. So fast a quench leaves more disorder than a real glass has, and the composition may really crystallise or unmix. VASP then calculated the cells in r²SCAN+rVV10 at one k-point, without spin. A cell counts as relaxed if no force is over 0.15 eV/Å. A learned potential proposes how the ions follow a strain or a field, and directions in which it slides are pinned. That can leave one cell's modulus a fifth too high. The moduli are Voigt's averages, an upper bound. Neighbours are counted within 1.32 times the cation's usual distance to its three nearest anions, and their means are over the cations. The mean bond length averages each kind of bond's median. The formation energy is from the elements' crystals and molecules, whose runs had their own cutoff and k-meshes, with no correction. The electrons' responses are plain r²SCAN's. The spectrum is of independent electrons on a finer mesh, with the empty bands raised by HSE06's shift. Tauc's line is fitted where α is 30,000 to 200,000 per cm, and no gap is given where it ends well below the cells' lowest transitions. The index is at 633 nm, from ε∞ in a finite field, with that spectrum's dispersion.", "check_against_measurements": {"summary": "Against measurements on dense films and bulk glasses of oxides and oxynitrides, this method's mean error, and its root-mean-square error in a change, were: density 1% low and 5% (45 cases); Young's modulus 18% low and 21% (29 cases); index 1% high and 3% (34 cases); dielectric constant κ 3% low and 37% (76 cases); Tauc gap 13% low and 23% (31 cases, and 1 with no value). Over amorphous materials of all sorts, they were 1% high and 2% for 50 bond lengths, and 1% high and 13% for 53 coordination numbers. No formation energy or thermal conductivity was compared.", "properties": {"density": {"bar": "met", "least_change_taken_as_resolved": "12%"}, "Young's modulus": {"bar": "missed, with an error in a change of 21% (23% among films), against a bar of 11% and 64% for predicting no change", "least_change_taken_as_resolved": "26%"}, "refractive index": {"bar": "missed, with an error in a change of 4.1% among films, against a bar of 3.5% and 19% for predicting no change", "least_change_taken_as_resolved": "7%"}, "dielectric constant κ": {"bar": "missed, with an error in a change of 37% (45% among films), against a bar of 15% and 90% for predicting no change", "least_change_taken_as_resolved": "57%"}, "Tauc gap": {"bar": "missed, with an error in a change of 23%, against a bar of 9% and 39% for predicting no change", "least_change_taken_as_resolved": "26%"}, "mean bond length": {"bar": "missed, with an error in a change of 2.7% among films, against a bar of 2% and 22% for predicting no change", "least_change_taken_as_resolved": "4%"}, "mean coordination number": {"bar": "missed, with an error in a change of 13% (15% among films), against a bar of 10% and 69% for predicting no change", "least_change_taken_as_resolved": "17%"}}}, "atoms_in_the_cell": {"O": 71, "Si": 10, "Ta": 18, "Ti": 3}, "density_g_per_cm3": 5.492, "youngs_modulus_gpa": 80.212, "mean_coordination": 5.032, "mean_bond_length_angstrom": 1.855, "formation_energy_ev_per_atom": -3.015, "bulk_modulus_gpa": 46.659, "shear_modulus_gpa": 33.05, "failures": [], "structure_from_the_learned_potential": {"cubic_cell_side_angstrom": 11.386, "positions_angstrom": {"O": [[7.024, 2.097, 3.682], [5.294, 7.363, 6.762], [0.408, 7.791, 10.889], [7.511, 0.644, 9.542], [9.592, 0.713, 7.864], [1.337, 5.981, 1.169], [0.071, 10.79, 7.102], [6.041, 6.359, 0.076], [3.748, 6.432, 2.284], [3.339, 10.362, 7.156], [2.778, 0.636, 0.886], [7.476, 2.364, 7.6], [6.845, 4.821, 6.585], [0.562, 1.26, 9.029], [9.438, 2.424, 2.859], [5.702, 9.857, 5.785], [2.674, 2.089, 6.09], [7.463, 9.953, 3.506], [8.14, 9.992, 7.162], [8.644, 3.079, 5.443], [6.915, 11.235, 0.928], [7.688, 4.361, 0.267], [6.732, 8.408, 1.217], [5.042, 10.726, 9.007], [2.967, 3.671, 1.797], [0.673, 8.415, 3.214], [4.72, 8.674, 2.677], [4.717, 10.149, 0.404], [9.854, 5.827, 9.414], [5.211, 2.244, 1.773], [1.787, 3.489, 8.34], [5.275, 0.093, 3.185], [6.513, 6.469, 3.241], [0.113, 2.154, 6.594], [2.543, 6.325, 10.204], [10.22, 7.93, 7.443], [9.282, 6.093, 5.794], [9.143, 4.31, 7.78], [0.314, 1.702, 1.422], [9.108, 7.887, 11.016], [8.255, 4.6, 3.466], [2.438, 10.037, 2.396], [2.955, 7.876, 7.658], [7.02, 7.19, 8.967], [11.36, 4.766, 6.287], [9.202, 2.52, 9.658], [4.95, 1.388, 10.737], [7.002, 9.572, 10.212], [9.376, 7.43, 3.268], [3.111, 1.167, 8.643], [2.199, 1.236, 3.593], [0.731, 6.239, 8.182], [3.216, 8.59, 4.786], [10.14, 9.904, 9.506], [6.982, 4.703, 9.42], [10.211, 4.022, 0.163], [4.907, 4.06, 11.137], [9.606, 9.547, 5.093], [2.662, 5.145, 6.649], [2.182, 3.757, 4.389], [1.956, 6.471, 3.882], [4.52, 5.585, 8.572], [0.197, 4.274, 2.732], [0.688, 10.361, 0.446], [2.344, 2.648, 10.668], [2.649, 10.246, 9.826], [2.6, 8.207, 0.754], [11.227, 10.953, 3.273], [7.386, 7.727, 5.33], [4.536, 2.381, 4.281], [9.835, 9.468, 1.544]], "Si": [[1.94, 2.129, 9.21], [3.505, 11.002, 8.622], [8.328, 3.027, 3.858], [2.968, 2.302, 4.541], [11.218, 0.969, 7.6], [8.421, 1.564, 8.626], [1.746, 6.991, 0.006], [5.542, 1.698, 3.225], [6.305, 4.809, 10.912], [7.987, 3.689, 6.792]], "Ta": [[10.381, 5.915, 7.477], [4.144, 8.816, 6.372], [7.513, 9.507, 5.383], [10.634, 9.196, 11.217], [8.282, 6.331, 4.238], [1.249, 0.308, 2.295], [6.092, 11.319, 10.502], [1.938, 4.985, 2.711], [10.41, 9.177, 3.351], [1.49, 3.638, 6.436], [2.653, 6.174, 8.251], [7.302, 7.879, 10.708], [6.101, 10.095, 2.157], [9.95, 9.731, 7.613], [8.972, 4.328, 10.125], [2.837, 10.189, 0.323], [3.887, 2.626, 0.44], [2.707, 8.053, 3.019]], "Ti": [[6.063, 6.039, 7.834], [5.502, 7.045, 1.965], [10.64, 3.139, 1.704]]}}, "structure_relaxed_by_dft": {"cubic_cell_side_angstrom": 11.335, "positions_angstrom": {"O": [[7.014, 2.057, 3.702], [5.267, 7.337, 6.765], [0.431, 7.809, 10.807], [7.476, 0.468, 9.391], [9.561, 0.723, 7.736], [1.273, 5.967, 1.173], [0.159, 10.825, 7.009], [5.976, 6.296, 0.023], [3.7, 6.385, 2.275], [3.188, 10.345, 7.09], [2.811, 0.663, 0.934], [7.425, 2.312, 7.532], [6.854, 4.767, 6.501], [0.51, 1.368, 8.967], [9.402, 2.37, 2.814], [5.657, 9.853, 5.802], [2.693, 2.138, 6.125], [7.497, 9.88, 3.484], [8.104, 9.923, 7.178], [8.689, 3.022, 5.419], [6.935, 11.124, 0.851], [7.653, 4.35, 0.248], [6.724, 8.306, 1.209], [4.942, 10.667, 8.889], [2.944, 3.647, 1.808], [0.655, 8.407, 3.185], [4.71, 8.613, 2.651], [4.699, 10.094, 0.406], [9.758, 5.833, 9.389], [5.205, 2.224, 1.771], [1.809, 3.585, 8.31], [5.297, 0.051, 3.155], [6.443, 6.393, 3.248], [0.128, 2.238, 6.524], [2.584, 6.293, 10.221], [10.255, 7.914, 7.375], [9.188, 6.057, 5.835], [9.153, 4.226, 7.772], [0.345, 1.705, 1.397], [9.078, 7.958, 10.931], [8.225, 4.563, 3.468], [2.438, 10.015, 2.425], [2.986, 7.875, 7.755], [7.084, 7.051, 8.877], [11.324, 4.838, 6.235], [9.071, 2.416, 9.653], [4.919, 1.344, 10.675], [6.745, 9.378, 10.105], [9.329, 7.391, 3.316], [3.052, 1.211, 8.605], [2.162, 1.234, 3.642], [0.747, 6.215, 8.217], [3.22, 8.539, 4.797], [10.185, 9.899, 9.38], [6.935, 4.591, 9.334], [10.197, 3.973, 0.109], [4.868, 3.984, 11.071], [9.591, 9.549, 5.159], [2.68, 5.226, 6.585], [2.198, 3.759, 4.379], [1.921, 6.46, 3.883], [4.535, 5.509, 8.552], [0.166, 4.244, 2.743], [0.7, 10.374, 0.511], [2.286, 2.668, 10.647], [2.576, 10.248, 9.796], [2.575, 8.193, 0.794], [11.138, 10.938, 3.311], [7.313, 7.71, 5.331], [4.529, 2.332, 4.279], [9.804, 9.453, 1.535]], "Si": [[1.904, 2.204, 9.167], [3.398, 10.985, 8.555], [8.326, 2.984, 3.843], [2.966, 2.29, 4.566], [11.185, 1.032, 7.511], [8.359, 1.486, 8.552], [1.729, 6.977, 0.026], [5.539, 1.661, 3.219], [6.253, 4.738, 10.821], [7.998, 3.633, 6.754]], "Ta": [[10.343, 5.926, 7.487], [4.113, 8.809, 6.4], [7.47, 9.495, 5.393], [10.599, 9.213, 11.117], [8.212, 6.288, 4.272], [1.216, 0.308, 2.327], [6.023, 11.205, 10.397], [1.907, 4.972, 2.706], [10.328, 9.146, 3.341], [1.503, 3.713, 6.387], [2.67, 6.136, 8.263], [7.271, 7.76, 10.631], [6.131, 10.014, 2.117], [9.969, 9.731, 7.447], [8.921, 4.262, 10.044], [2.813, 10.166, 0.338], [3.838, 2.563, 0.463], [2.695, 8.041, 3.026]], "Ti": [[6.054, 5.972, 7.762], [5.458, 6.968, 1.954], [10.597, 3.117, 1.667]]}}, "run_times": ["melt and quench on the learned potential PET-MAD-S 1.6 (with VASP's single points, to correct its pressure), 6 runs (98 to 102 atoms): 6,349 to 8,073 s each on 4 vCPUs (AMD EPYC).", "r²SCAN+rVV10 relaxation in VASP, 6 runs (98 to 102 atoms): 598 to 1,772 s each on 16 vCPUs (AMD EPYC, Intel Xeon).", "r²SCAN response to a field in VASP, 4 runs (98 atoms): 1,966 to 2,519 s each on 16 vCPUs (AMD EPYC).", "r²SCAN+rVV10 force constants in VASP, 4 runs (98 atoms): 497 to 1,247 s each on 16 vCPUs (AMD EPYC, Intel Xeon).", "r²SCAN+rVV10 elastic constants in VASP, 6 runs (98 to 102 atoms): 774 to 2,236 s each on 16 vCPUs (AMD EPYC, Intel Xeon).", "HSE06 levels in VASP, 4 runs (98 atoms): 189 to 272 s each on 16 vCPUs (AMD EPYC, Intel Xeon).", "r²SCAN optical spectrum in VASP, 4 runs (98 atoms): 435 to 930 s each on 16 vCPUs (AMD EPYC, Intel Xeon).", "r²SCAN response to a field in VASP (again, by damped steps, as the Born charges had missed their sum rule), 2 runs (98 atoms): 3,152 to 3,629 s each on 16 vCPUs (AMD EPYC)."]}